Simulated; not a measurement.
{"material": "amorphous SiO₂/largely crystalline HfO₂ with an oxide layer of 75% Zr and 25% Pb", "family": "dipole layers between amorphous silica and largely crystalline hafnia", "design": {"dopant": "Zr", "codopant": "Pb", "share": 25}, "added_cations_1e14_per_cm2": {"Pb": 1.81, "Zr": 5.44}, "method": "Learned potentials made this structure. NEP89 quenched the two films, and PET-MAD relaxed them, and then, with every mass set to 25 u, melted the middle of the stack at 5000 K, held it at 3200 K for 4.5 ps, cooled it to 1400 K in 9 ps and then to 100 K, and relaxed it. r²SCAN at 500 eV (PAW, Γ point, dipole correction) then relaxed it for up to 12 steps, towards 0.12 eV/Å. Atoms tagged 0 stayed where the potentials put them, and those tagged 2 moved as one body. The undoped stacks' and crystalline oxides' values were calculated beforehand in the DFT code, with the same PAW files. A threshold shift is the vacuum step of a blank, which is the same stack with a layer of HfO₂, less this stack's.", "check_against_measurements": "This method missed its check: for six elements, differences between mean shifts were 0.32 V off, where 0.25 was allowed and predicting no change gives 0.44. That supports a large change's direction, and not its size. The other quantities are unchecked. No measured shift was compared for Pb. No measured shift was compared for Zr.", "limits": "There is no silicon channel, gate metal or fixed charge, and the layer was put at the interface by hand. The potentials have no explicit long-range electrostatics. PET-MAD's energies favour large dipoles more than r²SCAN's do, so it probably exaggerates differences between layers. The slab's free faces can set its gap. The melt's height is fixed by an assumed volume for each oxide, which the added thickness mostly repeats.", "note": "This is one small glass. Its step scatters from glass to glass by 0.6 to 1.2 V, depending on the layer, so only the mean of many is a prediction. A state's shares are as the DFT code divides it among the atoms, and another division would give other shares.", "zero_of_the_shifts": "The blank only adds HfO₂ to HfO₂, which should shift nothing, yet its vacuum step lies 0.26 ± 0.05 V from that of the stack with no layer, for an unknown cause. So the zero of these shifts is unsure by about that much, and those from the blank were mostly more negative than the measured ones. This layer's mean shift is negative from the blank and positive from the stack with no layer, so the calculation doesn't show which way it moves a threshold.", "threshold_shift_of_all_cells_V": {"mean": -0.246, "standard_error": 0.059, "cells": 128, "mean_from_the_stack_with_no_layer": 0.019}, "r2SCAN": {"vacuum_step_hafnia_less_silica_eV": -2.021, "slab_gap_eV": 3.764, "highest_filled_state_shares": {"O": 0.92, "Si": 0.01, "Hf": 0.01, "Zr": 0.04, "Pb": 0.01}, "lowest_empty_state_shares": {"O": 0.4, "Si": 0.0, "Hf": 0.58, "Zr": 0.02, "Pb": 0.0}, "threshold_shift_V": 0.726, "largest_force_left_eV_per_angstrom": 0.547, "dopants": {"Pb": {"effective_coordination_number": 4.04, "oxygen_bond_angstrom": 2.418, "share_of_its_oxygens_on_Si": 0.29, "share_of_its_oxygens_on_Hf": 0.71}, "Zr": {"effective_coordination_number": 5.07, "oxygen_bond_angstrom": 2.062, "share_of_its_oxygens_on_Si": 0.38, "share_of_its_oxygens_on_Hf": 0.46}}, "Si_O_Si_bridges": 42, "oxygens_on_one_Si": 12, "O_O_bonds": 0}, "structure_from_the_learned_potentials": {"cell_angstrom": [10.5, 10.5, 29.0], "elements": "O O Si O O O O Si O O O Si O O O Si O Si Si O O O O O O O Si O Si Si O O O Si O O Si O Si O Si O O O O Si O O Si O Si O O O O Si O O Si O O Si Si O O Si Si O Si Si O O O O Hf O O O O O O O O O Hf Hf O Hf Hf O O Hf O Hf O O O Hf O Hf Hf O O O O O O Hf Hf O O O Hf Hf O O Hf O Hf O O Hf O O O Hf O O O O Hf Hf O Hf O O O Hf O O O O Hf Hf O O Zr Pb O Zr O Zr O Pb O Zr Zr O O O O O Zr O O O", "tags": "1000100110000110010010110010011010101111100110011111001110000100111100112212111222122212111221121121212122212211121212112222122111122211211121211111111111111111111111", "positions_angstrom": [[6.381, 9.297, 9.767], [10.329, 9.98, 5.373], [3.38, 1.358, 6.076], [6.757, 5.049, 8.27], [0.601, 9.337, 10.005], [6.169, 8.656, 5.572], [4.841, 9.188, 7.755], [3.64, 8.98, 11.664], [6.027, 4.133, 16.076], [3.032, 5.545, 5.148], [8.821, 7.913, 5.449], [7.364, 7.682, 6.116], [7.902, 3.769, 6.301], [7.828, 7.221, 10.254], [2.815, 2.589, 10.326], [0.332, 0.782, 6.191], [10.494, 8.426, 7.481], [3.914, 2.207, 9.164], [10.331, 9.633, 8.57], [9.469, 2.91, 8.297], [9.239, 5.123, 9.715], [4.723, 3.605, 8.897], [4.919, 5.968, 10.2], [4.873, 0.929, 9.653], [10.488, 4.592, 6.593], [1.016, 7.548, 5.182], [10.044, 3.747, 9.558], [3.54, 8.05, 5.81], [9.413, 3.357, 6.736], [1.485, 10.034, 16.266], [8.326, 4.615, 14.546], [0.295, 0.471, 7.794], [9.79, 2.616, 10.674], [10.304, 8.426, 5.851], [2.207, 9.574, 12.089], [1.853, 0.997, 5.755], [0.655, 9.554, 11.644], [0.887, 9.75, 17.842], [2.373, 3.526, 11.68], [3.491, 4.689, 11.875], [9.405, 1.68, 11.939], [9.912, 2.078, 5.869], [6.963, 6.157, 5.812], [6.912, 4.586, 10.697], [0.979, 4.378, 9.042], [3.625, 4.202, 5.914], [1.872, 6.428, 7.313], [0.884, 8.963, 15.238], [7.635, 8.442, 9.204], [3.742, 9.088, 10.047], [5.765, 4.744, 9.522], [3.737, 7.409, 12.071], [3.558, 1.579, 7.683], [3.666, 2.724, 5.224], [0.934, 4.26, 11.842], [4.939, 9.806, 9.255], [2.5, 2.53, 12.951], [4.324, 0.111, 5.609], [2.386, 6.914, 5.829], [5.187, 4.408, 6.281], [7.48, 7.823, 7.715], [10.348, 8.119, 14.287], [4.714, 9.126, 6.154], [2.556, 3.998, 7.137], [8.891, 8.599, 14.84], [8.167, 5.696, 10.759], [4.454, 5.975, 11.797], [9.541, 2.577, 13.274], [6.7, 4.818, 6.658], [1.29, 4.928, 7.549], [5.564, 5.809, 12.98], [8.785, 9.582, 9.067], [6.426, 5.678, 23.788], [1.176, 8.432, 22.028], [4.687, 0.751, 19.685], [1.168, 5.705, 21.836], [0.876, 4.126, 14.939], [2.856, 3.871, 16.391], [5.942, 2.757, 13.212], [4.68, 8.434, 22.016], [4.679, 0.459, 21.831], [6.427, 0.428, 23.784], [7.994, 7.272, 18.467], [2.924, 5.68, 23.782], [9.929, 9.552, 22.325], [8.174, 1.715, 23.42], [4.798, 4.215, 18.486], [8.175, 6.964, 23.418], [1.25, 0.591, 19.692], [1.166, 2.009, 18.222], [6.095, 8.921, 16.32], [4.676, 1.717, 23.414], [4.675, 3.183, 22.025], [6.564, 8.701, 18.229], [6.432, 5.071, 20.251], [9.926, 8.117, 23.852], [1.178, 1.003, 15.698], [8.193, 0.71, 19.648], [6.424, 8.12, 23.84], [4.538, 5.703, 19.746], [4.676, 6.969, 23.409], [8.576, 1.9, 17.951], [6.424, 2.869, 23.849], [9.948, 4.51, 20.179], [1.172, 3.18, 22.025], [9.923, 5.675, 23.788], [8.182, 8.429, 22.027], [6.48, 3.129, 17.7], [9.921, 4.299, 22.318], [9.923, 2.867, 23.845], [6.448, 1.844, 19.58], [6.549, 0.063, 14.383], [9.817, 8.401, 18.586], [2.923, 4.3, 22.318], [10.012, 9.758, 20.126], [2.929, 8.119, 23.839], [3.315, 8.323, 18.159], [9.929, 0.427, 23.797], [9.979, 3.126, 18.618], [0.25, 6.554, 14.616], [2.924, 2.868, 23.845], [2.929, 9.552, 22.314], [8.182, 0.453, 21.84], [4.677, 5.704, 21.832], [4.823, 9.847, 18.226], [1.174, 1.716, 23.417], [2.93, 0.428, 23.782], [9.938, 1.787, 20.105], [2.917, 6.882, 16.785], [4.384, 1.772, 17.803], [8.257, 5.714, 19.72], [6.426, 4.3, 22.319], [8.172, 3.176, 22.025], [1.173, 6.966, 23.416], [2.8, 4.538, 20.113], [6.59, 1.451, 16.569], [8.173, 5.703, 21.836], [1.08, 5.924, 19.668], [6.548, 9.764, 20.116], [2.866, 9.738, 19.957], [1.172, 0.457, 21.836], [9.936, 7.069, 20.114], [6.433, 9.552, 22.314], [4.986, 0.33, 16.216], [5.093, 7.324, 18.67], [8.327, 9.802, 18.087], [2.945, 3.217, 18.33], [6.781, 8.223, 14.235], [3.964, 1.384, 14.977], [2.297, 2.496, 14.903], [7.909, 1.023, 11.859], [6.461, 4.386, 14.174], [8.187, 4.334, 18.264], [8.54, 0.688, 15.638], [8.795, 5.724, 12.219], [1.439, 5.667, 16.282], [6.1, 0.918, 12.657], [0.478, 6.948, 17.799], [10.471, 0.464, 11.985], [3.057, 9.716, 16.532], [10.489, 8.451, 12.676], [1.043, 4.554, 18.092], [10.034, 4.587, 13.416], [2.974, 1.797, 19.981], [2.751, 7.034, 19.636], [4.82, 9.867, 12.312]]}, "structure_after_r2SCAN": {"cell_angstrom": [10.5, 10.5, 29.0], "elements": "O O Si O O O O Si O O O Si O O O Si O Si Si O O O O O O O Si O Si Si O O O Si O O Si O Si O Si O O O O Si O O Si O Si O O O O Si O O Si O O Si Si O O Si Si O Si Si O O O O Hf O O O O O O O O O Hf Hf O Hf Hf O O Hf O Hf O O O Hf O Hf Hf O O O O O O Hf Hf O O O Hf Hf O O Hf O Hf O O Hf O O O Hf O O O O Hf Hf O Hf O O O Hf O O O O Hf Hf O O Zr Pb O Zr O Zr O Pb O Zr Zr O O O O O Zr O O O", "tags": "1000100110000110010010110010011010101111100110011111001110000100111100112212111222122212111221121121212122212211121212112222122111122211211121211111111111111111111111", "positions_angstrom": [[6.359, 9.17, 9.794], [10.329, 9.98, 5.373], [3.38, 1.358, 6.076], [6.757, 5.049, 8.27], [0.705, 9.321, 9.902], [6.169, 8.656, 5.572], [4.841, 9.188, 7.755], [3.539, 8.938, 11.61], [6.111, 4.089, 15.462], [3.032, 5.545, 5.148], [8.821, 7.913, 5.449], [7.364, 7.682, 6.116], [7.902, 3.769, 6.301], [7.899, 7.103, 10.253], [2.745, 2.559, 10.123], [0.332, 0.782, 6.191], [10.494, 8.426, 7.481], [3.952, 2.186, 9.117], [10.331, 9.633, 8.57], [9.469, 2.91, 8.297], [9.244, 4.834, 10.036], [4.723, 3.605, 8.897], [4.83, 5.988, 10.098], [4.896, 0.897, 9.694], [10.488, 4.592, 6.593], [1.016, 7.548, 5.182], [10.18, 3.568, 9.651], [3.54, 8.05, 5.81], [9.413, 3.357, 6.736], [1.874, 9.712, 15.597], [8.548, 4.127, 14.614], [0.295, 0.471, 7.794], [10.081, 2.096, 10.415], [10.304, 8.426, 5.851], [2.143, 9.63, 12.044], [1.853, 0.997, 5.755], [0.633, 9.364, 11.522], [1.378, 9.526, 17.203], [2.248, 3.484, 11.409], [3.242, 4.734, 11.695], [9.273, 1.363, 11.614], [9.912, 2.078, 5.869], [6.963, 6.157, 5.812], [6.78, 4.549, 10.685], [0.98, 4.393, 9.026], [3.625, 4.202, 5.914], [1.872, 6.428, 7.313], [1.204, 8.528, 14.744], [7.656, 8.366, 9.224], [3.681, 9.078, 9.994], [5.713, 4.768, 9.473], [3.503, 7.357, 11.964], [3.558, 1.579, 7.683], [3.666, 2.724, 5.224], [0.706, 4.009, 11.498], [4.938, 9.745, 9.262], [2.438, 2.441, 12.615], [4.324, 0.111, 5.609], [2.386, 6.914, 5.829], [5.187, 4.408, 6.281], [7.48, 7.823, 7.715], [10.557, 7.725, 13.904], [4.714, 9.126, 6.154], [2.556, 3.998, 7.137], [9.141, 8.186, 14.503], [8.08, 5.562, 10.83], [4.29, 5.971, 11.672], [9.334, 2.287, 12.946], [6.7, 4.818, 6.658], [1.29, 4.928, 7.549], [5.424, 5.799, 12.816], [8.808, 9.51, 9.141], [6.888, 5.574, 23.042], [1.638, 8.328, 21.282], [5.096, 0.629, 18.928], [1.629, 5.6, 21.09], [0.929, 3.683, 14.747], [3.253, 3.768, 15.707], [6.003, 2.811, 12.729], [5.141, 8.33, 21.27], [5.14, 0.355, 21.085], [6.888, 0.324, 23.038], [8.436, 7.15, 17.762], [3.385, 5.575, 23.036], [10.39, 9.448, 21.579], [8.636, 1.611, 22.675], [5.253, 3.985, 17.857], [8.636, 6.86, 22.672], [1.69, 0.462, 18.945], [1.622, 1.845, 17.429], [6.439, 8.756, 15.573], [5.138, 1.613, 22.668], [5.136, 3.078, 21.279], [7.019, 8.572, 17.452], [6.909, 4.951, 19.508], [10.387, 8.013, 23.107], [1.471, 0.63, 14.998], [8.612, 0.604, 18.884], [6.885, 8.015, 23.094], [5.019, 5.566, 19.012], [5.137, 6.865, 22.663], [9.008, 1.798, 17.186], [6.885, 2.765, 23.103], [10.41, 4.386, 19.433], [1.633, 3.076, 21.279], [10.384, 5.571, 23.042], [8.643, 8.325, 21.282], [6.988, 3.093, 16.936], [10.383, 4.195, 21.572], [10.384, 2.763, 23.1], [6.856, 1.734, 18.757], [6.853, 0.048, 13.766], [10.244, 8.258, 17.879], [3.384, 4.196, 21.572], [10.451, 9.646, 19.398], [3.391, 8.014, 23.093], [3.8, 8.168, 17.447], [10.391, 0.322, 23.051], [10.442, 3.005, 17.832], [0.486, 6.156, 14.162], [3.385, 2.764, 23.099], [3.39, 9.447, 21.568], [8.643, 0.349, 21.094], [5.138, 5.6, 21.086], [5.277, 9.698, 17.498], [1.636, 1.611, 22.671], [3.392, 0.323, 23.036], [10.386, 1.678, 19.319], [3.365, 6.68, 16.159], [4.589, 1.527, 17.05], [8.732, 5.595, 18.986], [6.887, 4.196, 21.573], [8.634, 3.072, 21.279], [1.634, 6.862, 22.671], [3.275, 4.442, 19.424], [6.92, 1.379, 15.903], [8.635, 5.599, 21.09], [1.548, 5.823, 18.984], [6.994, 9.662, 19.371], [3.344, 9.641, 19.238], [1.633, 0.353, 21.09], [10.387, 6.966, 19.426], [6.894, 9.448, 21.568], [5.371, 0.181, 15.493], [5.579, 7.174, 17.937], [8.766, 9.684, 17.371], [3.385, 3.088, 17.693], [7.106, 8.224, 13.451], [4.339, 1.209, 14.186], [2.603, 2.226, 14.5], [7.731, 0.967, 11.306], [6.708, 4.371, 13.644], [8.673, 4.241, 17.525], [8.92, 0.685, 14.897], [8.373, 5.487, 12.436], [1.878, 5.464, 15.678], [5.958, 0.934, 12.228], [0.895, 6.748, 17.129], [10.104, 0.003, 12.018], [3.472, 9.482, 15.768], [10.647, 8.007, 12.29], [1.573, 4.402, 17.482], [10.023, 4.225, 13.4], [3.38, 1.699, 19.309], [3.229, 6.92, 18.944], [4.792, 9.695, 12.248]]}, "run_times": ["melt and quench of 2 cells with the learned potential PET-MAD, 64 runs (166 atoms): 2,293 to 5,320 s each on 4 vCPUs (AMD EPYC, Intel Xeon).", "r²SCAN relaxation, 128 runs (166 atoms): 128 to 1,080 s each on 16 vCPUs (AMD EPYC, Intel Xeon).", "HSE06 single point, 4 runs (166 atoms): 468 to 737 s each on 16 vCPUs (AMD EPYC, Intel Xeon)."]}